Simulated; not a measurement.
{"formula": "Co3TeO8", "space_group": "P6_3mc", "property": "electric field gradients and quadrupole couplings", "method": {"name": "r²SCAN+U (U = 2.3 eV on Co)", "program": "dft", "known_error": "In our tests on 74 crystals, none a known magnet or with a U, 83 quadrupole couplings lay typically 10% from the measured ones, but small ones can be far off, and in four salts with nearly degenerate d orbitals Fe's Mössbauer splittings were mostly 1.6 to 3 times too large."}, "notes": ["The gradients are for atoms at rest. Vzz is the tensor's principal value of largest size. A coupling is the size of eQVzz/h, for the isotope's tabulated quadrupole moment Q (Stone, IAEA, INDC(NDS)-0833, 2021). A site's number counts its element's sites in the structure's order.", "Spin–orbit coupling is left out, which can move the gradients at and beside Te. In our tests it moved some heavy elements' by next to nothing, and Bi's in Bi₂Se₃ by over half.", "The gradients are those of the magnetic state, whose order, uneven filling of the orbitals or slight distortion can give a site a gradient or an asymmetry that the structure's symmetry forbids. Where it makes a site's atoms differ, the largest is given. An NQR line leaves out the hyperfine field of that order, which would split it.", "The remaining notes are on the crystal's structure and ground state.", "r²SCAN+U can choose the wrong magnetic order, or give one to a crystal that really has none."], "caution": "Some of these results are doubtful; see the notes after them.", "values": {"sites": {"Co": {"Vzz_1e21_V_per_m2": 3.86, "asymmetry": 0.91, "Vzz_axis": "at 84° to its shortest bond (to O)", "isotope": "59Co", "quadrupole_coupling_size_MHz": 39.2, "highest_NQR_line_MHz": 7.65}, "Te": {"Vzz_1e21_V_per_m2": -7.16, "asymmetry": 0.0}, "O1": {"Vzz_1e21_V_per_m2": 5.77, "asymmetry": 0.0, "isotope": "17O", "quadrupole_coupling_size_MHz": 3.57, "highest_NQR_line_MHz": 1.07}, "O2": {"Vzz_1e21_V_per_m2": -3.61, "asymmetry": 0.0, "isotope": "17O", "quadrupole_coupling_size_MHz": 2.23, "highest_NQR_line_MHz": 0.67}, "O3": {"Vzz_1e21_V_per_m2": 12.6, "asymmetry": 0.96, "isotope": "17O", "quadrupole_coupling_size_MHz": 7.77, "highest_NQR_line_MHz": 2.07}, "O4": {"Vzz_1e21_V_per_m2": -6.84, "asymmetry": 0.81, "isotope": "17O", "quadrupole_coupling_size_MHz": 4.23, "highest_NQR_line_MHz": 1.15}}}, "structure": {"cell": {"a": 5.641, "c": 8.897}, "sites": [["Co", "6c", 0.1702, 0.8298, 0], ["Te", "2b", "1/3", "2/3", 0.2766], ["O", "2a", 0, 0, 0.0889], ["O", "2b", "1/3", "2/3", 0.896], ["O", "6c", 0.1628, 0.8372, 0.3804], ["O", "6c", 0.4833, 0.5167, 0.1238]], "relaxed_in": "r²SCAN+U (U = 2.3 eV on Co)", "starting_structure": "a calculated one from the Alexandria database"}, "ground_state": {"method": "r²SCAN+U", "program": "dft", "energy_above_hull_meV_per_atom": 88, "magnetic_order": "ferromagnetic", "kind_of_order_is_decided_in_this_method": false}, "notes_on_the_results": {"notes": ["By Löwdin's projections, Co's d orbitals hold 7.23 electrons, and dxy + dx²−y² − (dxz + dyz)/2 − dz² is +0.06, with z along the axis of Vzz. These counts move charge from anions to cations, so they compare only between sites with like neighbours, and to about 0.03 electron. A positive imbalance makes Vzz more positive, but uneven p orbitals, which aren't counted, often outweigh it.", "Where the asymmetry is near 1, Vzz's sign and axis say little.", "The remaining notes are on the crystal's structure and ground state.", "Learned potentials relaxed some other structures of this formula and put them higher, and DFT didn't calculate them, so one may still be lower.", "The magnetic order is undecided, since the lowest states are too close to rank with confidence.", "Where the moments lie on non-metals, the gap in r²SCAN+U can be far narrower than a hybrid functional's."]}, "run_times": {"this_property": ["r²SCAN+U single point with electric field gradients (24 atoms, 294 k-points, spin-polarised): 51 s on 16 vCPUs (AMD EPYC).", "r²SCAN+U single point (24 atoms, 294 k-points, spin-polarised): 77 s on 16 vCPUs (AMD EPYC).", "Together these used 34 vCPU-minutes."]}}